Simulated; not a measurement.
{"formula": "Ta2WTe6", "space_group": "C2/m", "property": "optical response and colour of a metal", "method": {"name": "r²SCAN+rVV10", "program": "dft", "known_error": "In our tests on 21 metals, its reflectance near 633 nm missed the measured one by 4 percentage points in the median, but by 19 to 28 in copper, TiN and AuAl₂, and in an earlier test by 38 in VN."}, "notes": ["The spectrum is that of independent particles, without local fields or spin–orbit coupling. The free electrons' damping isn't calculated, but taken as 0.1 eV. The transitions between bands are smeared by 0.1 eV, and their lifetimes, which would smooth peaks and dips, are left out.", "A reflectance is a flat surface's at normal incidence, and the colour is that of its mirror reflection in daylight. They and ε are means over polarisations. The film is free-standing and has that mean ε, and the sunlight is AM1.5G. The sphere is far smaller than the wavelength, and a value for a range is a mean over photon energy.", "Local fields would change ε most for light polarised perpendicular to its layers."], "structure": {"cell": {"a": 17.674, "b": 3.642, "c": 8.147, "beta": 112.52}, "sites": [["Ta", "4i", 0.357, 0, 0.7243], ["W", "2a", 0, 0, 0], ["Te", "4i", 0.1681, 0, 0.0533], ["Te", "4i", 0.1772, 0, 0.5605], ["Te", "4i", 0.4892, 0, 0.251]], "relaxed_in": "r²SCAN+rVV10", "starting_structure": "a guess, made by putting other elements into a known structure and scaling its cell"}, "values": {"unscreened_plasma_energy_of_free_electrons_eV": null, "polarisation_of_plasmon_and_onset": "none, as they are those of the mean ε", "lowest_plasmon_eV": null, "interband_onset_eV": null, "reflectance_percent": {"450 nm": 40, "550 nm": 40, "633 nm": 38, "650 nm": 38}, "permittivity_at_633_nm": {"ε1": 13, "ε2": 9.5}, "interband_ε2": {"0.5 eV": 34, "0.75 eV": 16, "1 eV": 9.7, "1.25 eV": 6.9, "1.5 eV": 5.4, "2 eV": 9.9, "3 eV": 10, "5 eV": 12}, "colour_CIELAB": {"L*": 69, "a*": -1, "b*": 0, "C*": 1}, "sunlight_absorbed_by_an_opaque_piece_percent": 61, "daylight_through_a_10_nm_film_percent": 34, "width_of_hyperbolic_range_eV": 0.0, "absorption_of_a_small_sphere_in_water_um2_per_um3": {"400 to 700 nm": 9.2, "700 to 1350 nm": 5.2}, "mean_interband_ε2_from_800_to_2500_nm": 13}, "ground_state": {"method": "r²SCAN+rVV10", "program": "dft", "energy_above_hull_meV_per_atom": 34, "magnetic_order": "none"}, "notes_on_the_results": {"notes": ["In this method it is a semimetal, whose few free carriers depend on how the Fermi level is smeared. Their plasma energy comes out about 1.4 eV (2.0 along b, 1.1 along a and 0.9 perpendicular to the ab plane), which is too rough to count as a value, and the plasmon gets none either.", "Up to 8 eV, the mean ε₂ of the transitions between bands has a local peak of 14 at 4.4 eV. It is already over 1 at 0.3 eV, the lowest energy that is looked at, so no onset is given.", "At 633 nm, by axis, ε is 9.0 + 12i along b, 10 + 4.6i at 26° from a and 20 + 12i at 49° from c. Depending on the polarisation, the reflectance runs from 30 to 45%, a contrast of 14 points by the unrounded values.", "Between 0.5 and 5 eV, a small sphere of it in water absorbs with its most prominent peak at 1.32 eV, where its cross-section for each volume is 8.2 μm² per μm³ and ε is −0.95 + 6.7i for the polarisation that absorbs most. By 5 eV that cross-section has risen further, to 39. The sphere's plasmon needs ε₁ near −3.5 and a small ε₂.", "From 4.66 eV to 6.73 eV, ε₁ is negative for one polarisation and positive for another, and that is the widest of several such stretches. But to count as hyperbolic it has to be larger in size than ε₂ in both, and no such range is 0.05 eV wide. Within that stretch it comes nearest at 6.00 eV, where ε is −1.8 + 5.9i at 44° from a and 2.7 + 9.0i at 21° from c."]}, "run_times": {"this_property": ["r²SCAN+rVV10 single point with independent-particle optics (9 atoms, 288 k-points, 151 bands, k·p interpolation between the k-points): 30 s on 16 vCPUs (AMD EPYC)."]}}